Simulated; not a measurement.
{"property": "binding of a point defect to a dislocation", "host": "ZnTe", "host_structure": "zinc-blende", "dislocation": "30° Shockley partial", "burgers_vector": "1/6⟨112⟩, 2.50 Å long", "line": "⟨110⟩", "glide_plane": "{111}", "core": "Zn core", "form": "glide set, unreconstructed", "defect": "Mg in place of Zn", "series": ["Substitutes for Zn, and its vacancy, at the 30° Shockley partial (Zn core) in ZnTe, by defect", "Mg in place of Zn at the dislocations of ZnTe, by dislocation"], "definition": "The defect's energy in the perfect crystal less that at its best place found at the core, each over the same cell without it, so that a positive value means attraction. The defect is defined by the atoms added and removed, and may take any shape. The main value has the Fermi level at the middle of each method's own gap, and on each side the charge that HSE06 makes stable there, among those found. The cores' own bands keep their filling.", "cell": "A periodic cell of 576 atoms, 17.3 Å long along the line, has two straight dislocations of opposite sign, joined by a ribbon of intrinsic stacking fault. Each lies 21 Å from the nearest other, and the cell was strained to cancel its mean stress, except along the line. The two cores are chemically unlike, and can carry opposite charges, which shifts each one's electrostatic potential. One dislocation takes the defect.", "method": "Plane-wave PAW DFT in our DFT code, at 0 K, with no vibrations or spin–orbit coupling. Every run has a cutoff of 330 eV (the middle of its fade, and below the program's default for many elements), with our DFT code's larger frozen core for Te, and Gaussian smearing of 0.01 eV. r²SCAN relaxed the structures, at its own lattice. The values in HSE06 and a dielectric-dependent r²SCAN hybrid (12.7% exact exchange, which is 1/ε∞ in r²SCAN) are single points on those. Each supercell's energy follows our DFT code's search for lower electronic states, magnetic ones included. The reference is a perfect supercell of 576 atoms with the same length along the line. Forces are under 0.02 eV/Å, at the k-point (¼, ¼, ¼). Charged cells have Kumagai and Oba's correction, with r²SCAN's static permittivity (a mean of 10.5), and the two cells are aligned by the potential at the atoms farthest from the cores. A charge counts only where our own test finds its carriers bound to the defect, and not spread through the cell or along a core. A carrier that only a hybrid's own relaxation would trap is missed.", "search": "At the core the learned potential PET-MAD made 56 relaxations, from unlike sites and from random leaps. At each charge of the main search another learned potential relaxed 35 starts. DFT relaxed 18 structures: the lowest of those and some sites picked for their strain or bonding, and at other charges its own lowest and some with a bond opened. The perfect crystal was searched likewise, with 4 in DFT.", "known_errors": "This kind of calculation missed its small check against measurements. In Si, r²SCAN binds neutral O 44% and neutral B 90% more strongly than measured, and neutral Au 53% more weakly, though measurements average over sites. A weaker check of sites, mostly against images of nitride alloys, passed with 9 of 10: in eight cases in GaN, AlN and diamond (four from one experiment) r²SCAN puts the solute on the observed side of the core, as its size alone would, and in GaN it picks the dislocation that gathers more Al, but not the one that gathers more Mg. Binding energies in other hosts, and the charge levels, are unchecked. In 15 repeats, a cell with 1.8 times the atoms changed r²SCAN's binding by 0.025 eV (3%) on average, and by up to 0.08 eV (20%) for a charged dopant in GaAs. In 5, a longer line changed it by 0.016 eV (1%) on average. In 29 random cases, two searches from different seeds, one twice as wide and neither with exchanges of atoms, gave main values within 0.05 eV in 25. For a vacancy and an interstitial in SiC they differed by 0.6 and 0.7 eV (19 and 66%). In 6 cases the energy at some charge differed by over 0.1 eV, so the other charges and the levels are less sure. On 67 bindings in 14 semiconductors, r²SCAN in VASP differed by 0.024 eV (2%) on average, and at most by 0.18 eV (43%), for Cu in InP. That leaves out five in which VASP ended in another spin state, and those in which it gave no value. In 58 tests of r²SCAN, PBEsol and RPBE on small cells, these settings gave forces within 0.5% of those at 600 eV with the default cores.", "charge": {"at_the_core": 0, "in_the_perfect_crystal": 0}, "binding_energy_eV": {"r²SCAN": 0.1, "HSE06": 0.09, "dielectric-dependent r²SCAN hybrid": 0.1}, "by_charge": {"+2": {"r²SCAN at the core": "leaves holes in a band", "r²SCAN in the perfect crystal": "leaves holes in a band"}, "0": {"r²SCAN at the core": "4 Te at 2.76–2.81 Å, 0.0 μB", "r²SCAN in the perfect crystal": "4 Te at 2.76 Å, 0.0 μB", "binding_eV": {"r²SCAN": 0.1, "HSE06": 0.09}}, "−1": {"r²SCAN at the core": "4 Te at 2.78–2.81 Å, 1.0 μB, but not stable while the clean core is neutral, so the core itself may hold these carriers", "r²SCAN in the perfect crystal": "not calculated"}, "−2": {"r²SCAN at the core": "4 Te at 2.77–2.82 Å, 0.0 μB, but not stable while the clean core is neutral, so the core itself may hold these carriers", "r²SCAN in the perfect crystal": "leaves electrons in a band"}}, "charge_levels": {"about": "Transitions between the charges that count, in eV above the perfect crystal's valence edge, so with no shallow, hydrogen-like ones. HSE06 has only the charges that r²SCAN makes stable, or nearly so, in or near its gap, at the core or in the crystal. The core's are given only within the window in which the clean core stays neutral, as judged by the clean array's bands and by opening or forming a bond to trap two carriers, with like trials of one.", "r²SCAN": {"crystal's_gap": 1.8, "in_the_perfect_crystal": "none found", "window": [0.44, 1.04], "at_the_core": "none found", "binding_eV_with_the_Fermi_level_at_the_window's_ends": [0.1, 0.14]}, "HSE06": {"crystal's_gap": 2.24, "in_the_perfect_crystal": "none found", "window": [0.5, 1.39], "at_the_core": "none found", "binding_eV_with_the_Fermi_level_at_the_window's_ends": [0.09, 0.13]}}, "by_place": {"about": "r²SCAN's binding at each unlike place that it relaxed, with the charge 0 there and in the perfect crystal.", "columns": ["x from the core's middle (Å)", "y", "the clean site's volume (% over the crystal's)", "nearest atoms", "binding (eV)"], "rows": [[1.9, -3.7, 4.2, "4 Te at 2.76–2.81 Å", 0.1], [-1.9, -3.7, 3.3, "4 Te at 2.74–2.81 Å", 0.08], [3.4, -0.1, -1.1, "4 Te at 2.74–2.83 Å", 0.08], [-10.7, -10.7, 0.0, "4 Te at 2.76 Å", 0.0, "between the dislocations"], [-1.3, 3.5, -2.4, "4 Te at 2.72–2.77 Å", -0.05], [0.0, 0.1, 14.9, "3 Te at 2.68 Å", -0.18]]}, "structures_in_r²SCAN": {"about": "Of the main states. Atoms are given in Å from the guest, with z along the line, and at the core y normal to {111}. The crystal's nearest neighbours are 2.65 Å apart. A Löwdin charge depends on its basis, and suits only a comparison of the two places.", "clean_core": {"period_ang": 4.32, "in_8.65_ang_of_line": {"rings_of_3_4_5_or_7_atoms": {}, "atoms_without_their_four_usual_neighbours": {"Zn bonded to 3 Te": 2}}, "shortest_and_longest_bonds_ang": {"Zn–Te": [2.56, 2.72]}, "least_and_greatest_bond_angle_deg": [93, 125]}, "at_the_core": {"ang_from_the_core's_middle": 4.2, "side": "away from the extra half-plane (stretched)", "clean_site's_Voronoi_volume_percent_over_the_crystal's": 4.2, "clean_site's_neighbours": {"Te": 4}, "nearest_atoms": "4 Te at 2.76–2.81 Å", "ang_off_its_site": 0.03, "host_atoms_that_moved_over_0.3_bonds": 0, "Lowdin_charge_e": 1.36, "moment_added_to_the_cell_muB": 0.0, "atoms": ["Mg 0.00 0.00 0.00", "Te 1.34 -0.91 -2.24", "Te 1.36 -0.90 2.24", "Te -2.63 -0.83 -0.42", "Te 0.28 2.78 0.32", "Zn -3.88 0.00 1.73", "Zn 1.26 -3.56 2.10", "Zn 0.04 -0.02 4.34", "Zn 0.03 -0.02 -4.36", "Zn -2.55 -3.52 -0.29", "Zn 3.86 -0.01 -2.09", "Zn 1.58 3.66 -1.86", "Zn 1.26 -3.58 -2.26", "Zn -1.94 3.90 0.90", "Zn 3.88 0.00 2.28", "Zn -3.90 0.00 -2.63", "Zn 1.59 3.67 2.51", "Te -2.50 -0.78 3.93"]}, "in_the_perfect_crystal": {"nearest_atoms": "4 Te at 2.76 Å", "ang_off_its_site": 0.0, "host_atoms_that_moved_over_0.3_bonds": 0, "Lowdin_charge_e": 1.36, "moment_added_to_the_cell_muB": 0.0, "relaxation_volume_from_the_cell's_pressure_ang3": 9.9, "atoms": ["Mg 0.00 0.00 0.00", "Te 1.30 -0.92 -2.25", "Te 1.30 -0.92 2.25", "Te -2.60 -0.92 0.00", "Te 0.00 2.76 0.00", "Zn 0.00 0.00 4.35", "Zn 0.00 0.00 -4.35", "Zn -1.26 3.56 -2.18", "Zn 2.52 3.56 0.00", "Zn -1.26 3.56 2.18", "Zn -3.78 0.00 -2.18", "Zn -3.78 0.00 2.18", "Zn 3.78 0.00 -2.18", "Zn 3.78 0.00 2.18", "Zn -2.52 -3.56 0.00", "Zn 1.26 -3.56 -2.18", "Zn 1.26 -3.56 2.18"]}}, "run_times": ["r²SCAN relaxation of the host alone in the dipole's cell, with a search for lower electronic states, in our DFT code (576 atoms): 57 s on one H100.", "a search of a defect's sites and shapes, with the learned potential PET-MAD, 2 runs (576 atoms): 192 to 257 s each on 16 vCPUs (AMD EPYC 9755).", "r²SCAN relaxation of the defect in the dipole's cell, with a search for lower electronic states, in our DFT code, 18 runs (576 atoms): 58 to 371 s each on one H100.", "relaxations with a learned potential, and not DFT, 7 runs (576 atoms): 4 to 14 s each on one shared H100.", "r²SCAN relaxation of the host after the guest has left, in the dipole's cell, with a search for lower electronic states, in our DFT code, 4 runs (576 atoms): 71 to 85 s each on one H100.", "HSE06 single point of the defect in the dipole's cell, with a search for lower electronic states, in our DFT code, 2 runs (576 atoms): 141 to 145 s each on one H100.", "HSE06 single point of the host alone in the dipole's cell, with a search for lower electronic states, in our DFT code (576 atoms): 124 s on one H100.", "r²SCAN relaxation of carriers that the clean core traps, in the dipole's cell, with a search for lower electronic states, in our DFT code, 6 runs (576 atoms): 71 to 359 s each on one H100.", "HSE06 single point of carriers that the clean core traps, in the dipole's cell, with a search for lower electronic states, in our DFT code, 3 runs (576 atoms): 129 to 148 s each on one H100.", "dielectric-dependent r²SCAN hybrid single point of the defect in the dipole's cell, with a search for lower electronic states, in our DFT code (576 atoms): 186 s on one H100.", "dielectric-dependent r²SCAN hybrid single point of the host alone in the dipole's cell, with a search for lower electronic states, in our DFT code (576 atoms): 190 s on one H100.", "r²SCAN relaxation of the host alone in the perfect supercell, with a search for lower electronic states, in our DFT code (576 atoms): 49 s on one H100.", "r²SCAN relaxation of the defect in the perfect supercell, with a search for lower electronic states, in our DFT code, 4 runs (576 atoms): 56 to 74 s each on one H100.", "HSE06 single point of the defect in the perfect supercell, with a search for lower electronic states, in our DFT code (576 atoms): 136 s on one H100.", "HSE06 single point of the host alone in the perfect supercell, with a search for lower electronic states, in our DFT code (576 atoms): 127 s on one H100.", "dielectric-dependent r²SCAN hybrid single point of the defect in the perfect supercell, with a search for lower electronic states, in our DFT code (576 atoms): 193 s on one H100.", "dielectric-dependent r²SCAN hybrid single point of the host alone in the perfect supercell, with a search for lower electronic states, in our DFT code (576 atoms): 191 s on one H100."]}